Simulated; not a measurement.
{"formula": "Sr2CaMgSe4", "space_group": "P2/m", "property": "dielectric response", "method": {"name": "r²SCAN perturbation theory for the field, and r²SCAN+rVV10 finite displacements for the vibrations, at 0 K", "program": "dft", "known_error": "In our tests against measurements, in r²SCAN, electronic permittivities of main-group and closed-shell compounds were typically 4% too high (65 crystals), and static ones under 20 were 4% off (85, mostly measured at room temperature)."}, "notes": ["The indices and the reflectance, at normal incidence, hold well below the gap and above the vibrations, and the polarisability is by Clausius and Mossotti's relation. A single permittivity is a mean over directions, and the single index and the reflectance follow from the mean electronic permittivity. The principal indices are listed lowest first, and the birefringence is their spread.", "Tensors have x along a and y in the plane of a and b, and a Born tensor is that of the atom at its site's listed position, with a row for each direction of the field. An element's sites are numbered in the structure's order.", "The listed frequencies are harmonic, at Γ and transverse, with each degenerate set given once. Stability away from Γ wasn't calculated.", "The remaining notes are on the crystal's structure and ground state.", "The gap in r²SCAN+rVV10 is typically 20 to 30% too narrow, by our tests."], "values": {"static_permittivity": 13.2, "electronic_permittivity": 5.15, "ionic_permittivity": 8.09, "refractive_index": 2.27, "principal_refractive_indices": [2.266, 2.267, 2.275], "birefringence": 0.009, "reflectance_below_the_gap": 0.151, "electronic_polarisability_Å3_per_formula_unit": 29.5, "static_permittivity_tensor": [[13.2, 0, -0.5], [0, 13.5, 0], [-0.5, 0, 13.0]], "electronic_permittivity_tensor": [[5.16, 0, 0.02], [0, 5.14, 0], [0.02, 0, 5.15]], "born_charges_e": [{"site": "Sr1", "mean": 2.41, "tensor": [[2.52, 0, 0.08], [0, 2.29, 0], [0.08, 0, 2.41]]}, {"site": "Sr2", "mean": 2.34, "tensor": [[2.51, 0, 0.09], [0, 2.29, 0], [0.1, 0, 2.22]]}, {"site": "Ca", "mean": 2.28, "tensor": [[2.09, 0, -0.07], [0, 2.34, 0], [-0.08, 0, 2.41]]}, {"site": "Mg", "mean": 2.48, "tensor": [[2.37, 0, -0.09], [0, 2.59, 0], [-0.09, 0, 2.47]]}, {"site": "Se1", "mean": -2.36, "tensor": [[-2.39, 0, 0.05], [0, -2.33, 0], [0.05, 0, -2.36]]}, {"site": "Se2", "mean": -2.39, "tensor": [[-2.35, 0, -0.05], [0, -2.43, 0], [-0.05, 0, -2.4]]}], "infrared_active_frequencies_cm-1": [72, 75, 108, 112, 121, 132, 134, 137, 139, 146, 176, 193, 193, 233, 240], "permittivity_that_each_adds": [0.03, 0.03, 0.14, 0.03, 0.22, 1.22, 1.14, 1.8, 0.99, 0.7, 0.36, 0.57, 0.62, 0.0, 0.24], "other_optical_frequencies_cm-1": [98, 99, 136, 137, 152, 169], "highest_polar_longitudinal_frequency_cm-1": 272}, "structure": {"cell": {"a": 7.32, "b": 4.219, "c": 7.316, "beta": 109.53}, "sites": [["Sr", "1a", 0, 0, 0], ["Sr", "1f", 0, 0.5, 0.5], ["Ca", "1e", 0.5, 0.5, 0], ["Mg", "1g", 0.5, 0, 0.5], ["Se", "2m", 0.2692, 0, 0.7489], ["Se", "2n", 0.2759, 0.5, 0.2671]], "relaxed_in": "r²SCAN+rVV10", "starting_structure": "a calculated one from the Alexandria database"}, "ground_state": {"method": "r²SCAN+rVV10", "program": "dft", "energy_above_hull_meV_per_atom": 49, "magnetic_order": "none"}, "notes_on_the_results": {"notes": ["Of the 8.09 that the ions add to the mean permittivity, 1.80 comes from the vibration at 137 cm⁻¹ (kinetic energy 52% Mg, 26% Sr and 19% Se), 1.22 from that at 132 cm⁻¹ (48% Se and 44% Sr) and 1.14 from that at 134 cm⁻¹ (44% Sr, 20% Mg, 18% Se and 18% Ca). The lowest vibration that adds 0.1 or more is at 108 cm⁻¹ (51% Sr and 40% Se), and adds 0.14. The polar vibrations' mean frequency, weighted by what each adds and taken over inverse squares, is 143 cm⁻¹.", "The lowest optical vibration's kinetic energy is 49% Se and 45% Sr, and the highest one's 52% Ca, 31% Mg and 13% Sr.", "The structure's symmetry forbids piezoelectricity."]}, "run_times": {"this_property": ["r²SCAN+rVV10 finite-difference Γ-point phonons with their ground state (8 atoms, 80 k-points): 41 s on 16 vCPUs (AMD EPYC).", "r²SCAN DFPT permittivity and Born charges with their ground state (8 atoms, 80 k-points, further k-points of its own for the field's response): 40 s on 16 vCPUs (AMD EPYC).", "Together these used 22 vCPU-minutes."]}}